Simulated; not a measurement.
{"formula": "Y6Au2Zn", "space_group": "Immm", "property": "electric field gradients and quadrupole couplings", "method": {"name": "r²SCAN", "program": "dft", "known_error": "These runs use's own PAW data, which differ from the ground state's."}, "notes": ["The gradients are for atoms at rest. Vzz is the tensor's principal value of largest size. A coupling is the size of eQVzz/h, for the isotope's tabulated quadrupole moment Q (Stone, IAEA, INDC(NDS)-0833, 2021). A site's number counts its element's sites in the structure's order.", "Spin–orbit coupling is left out, which can move the gradients at and beside Au. In our tests it moved some heavy elements' by next to nothing, and Bi's in Bi₂Se₃ by over half."], "caution": "Some of these results are doubtful; see the notes after them.", "structure": {"cell": {"a": 9.675, "b": 9.769, "c": 10.281}, "sites": [["Y", "8l", 0, 0.307, 0.2391], ["Y", "8m", 0.2107, 0, 0.1696], ["Y", "8n", 0.2791, 0.3224, 0], ["Au", "4g", 0, 0.1539, 0], ["Au", "4i", 0, 0, 0.3634], ["Zn", "2b", 0, 0.5, 0.5], ["Zn", "2d", 0.5, 0, 0.5]], "relaxed_in": "r²SCAN", "starting_structure": "a guess, made by putting other elements into a known structure and scaling its cell"}, "values": {"sites": {"Y1": {"Vzz_1e21_V_per_m2": -5.08, "asymmetry": 0.97}, "Y2": {"Vzz_1e21_V_per_m2": -1.71, "asymmetry": 0.54}, "Y3": {"Vzz_1e21_V_per_m2": -6.86, "asymmetry": 0.57}, "Au1": {"Vzz_1e21_V_per_m2": 38.1, "asymmetry": 0.94, "Vzz_axis": "along c", "isotope": "197Au", "quadrupole_coupling_size_MHz": 504, "highest_NQR_line_MHz": 287}, "Au2": {"Vzz_1e21_V_per_m2": -25.0, "asymmetry": 0.1, "Vzz_axis": "along b", "isotope": "197Au", "quadrupole_coupling_size_MHz": 331, "highest_NQR_line_MHz": 166}, "Zn1": {"Vzz_1e21_V_per_m2": 1.79, "asymmetry": 0.7, "isotope": "67Zn", "quadrupole_coupling_size_MHz": 5.27, "highest_NQR_line_MHz": 1.46}, "Zn2": {"Vzz_1e21_V_per_m2": 4.09, "asymmetry": 0.22, "isotope": "67Zn", "quadrupole_coupling_size_MHz": 12.1, "highest_NQR_line_MHz": 3.59}}}, "ground_state": {"method": "r²SCAN", "program": "dft", "energy_above_hull_meV_per_atom": 76, "magnetic_order": "none"}, "notes_on_the_results": {"notes": ["By Löwdin's projections in the DFT code, Au1's d orbitals hold 9.54 electrons, and dxy + dx²−y² − (dxz + dyz)/2 − dz² is +0.01, with z along the axis of Vzz; Au2's d orbitals hold 9.55 electrons, and dxy + dx²−y² − (dxz + dyz)/2 − dz² is −0.02, with z along the axis of Vzz. These counts move charge from anions to cations, so they compare only between sites with like neighbours, and to about 0.03 electron. A positive imbalance makes Vzz more positive, but uneven p orbitals, which aren't counted, often outweigh it.", "The gradient at Au1 and Au2 is less sure than the known error says. Those of linear gold(I) were 11 to 38% too small, and those of square-planar gold(III) up to 1.9 mm/s off, most of all where the measured one is near zero.", "At Y1, Y2, Y3, Zn1 and Zn2, a coarser mesh of k-points may change the gradient by up to a quarter, or by 0.04 × 10²¹ V/m² where it is small.", "Where the asymmetry is near 1, Vzz's sign and axis say little."]}, "run_times": {"this_property": ["r²SCAN single point with electric field gradients (18 atoms, 500 k-points): 7.1 min on 4 vCPUs (Intel Xeon).", "r²SCAN single point with electric field gradients on a coarser k-mesh as a check (18 atoms, 192 k-points): 94 s on 4 vCPUs (Intel Xeon).", "r²SCAN single point (18 atoms, 192 k-points): 33 s on 16 vCPUs (Intel Xeon).", "Together these used 44 vCPU-minutes."]}}